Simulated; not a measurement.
{"formula": "Rh2S3", "space_group": "R-3c", "property": "dielectric response", "method": {"name": "r²SCAN perturbation theory, at 0 K", "program": "dft"}, "notes": ["In our tests on crystals that have gaps under 1.5 eV and no Pb or Bi, the electronic permittivity was up to 40% off.", "The indices and the reflectance, at normal incidence, hold well below the gap and above the vibrations, and the polarisability is by Clausius and Mossotti's relation. A single permittivity is a mean over directions, and the single index and the reflectance follow from the mean electronic permittivity. The principal indices are listed lowest first, and the birefringence is their spread.", "Tensors have x along a and y in the plane of a and b, and a Born tensor is that of the atom at its site's listed position, with a row for each direction of the field.", "The listed frequencies are harmonic, at Γ and transverse, with each degenerate set given once. Stability away from Γ wasn't calculated."], "caution": "Some of these results are doubtful; see the notes after them.", "structure": {"cell": {"a": 5.98, "c": 15.823}, "sites": [["Rh", "12c", 0, 0, 0.1502], ["S", "18e", 0.3003, 0, 0.25]], "relaxed_in": "r²SCAN", "starting_structure": "a calculated one from the Materials Project"}, "values": {"static_permittivity": 21.1, "electronic_permittivity": 20.2, "ionic_permittivity": 0.91, "refractive_index": 4.49, "principal_refractive_indices": [4.447, 4.447, 4.572], "birefringence": 0.125, "reflectance_below_the_gap": 0.404, "electronic_polarisability_Å3_per_formula_unit": 16.9, "static_permittivity_tensor": [[20.8, 0, 0], [0, 20.8, 0], [0, 0, 21.7]], "electronic_permittivity_tensor": [[19.8, 0, 0], [0, 19.8, 0], [0, 0, 20.9]], "born_charges_e": [{"site": "Rh", "mean": -1.14, "tensor": [[-1.15, 1.04, 0], [-1.04, -1.15, 0], [0, 0, -1.13]]}, {"site": "S", "mean": 0.76, "tensor": [[0.03, 0, 0], [0, 1.51, 0.79], [0, 0.71, 0.75]]}], "infrared_active_frequencies_cm-1": [170, 294, 301, 352, 356, 389], "permittivity_that_each_adds": [0.05, 0.16, 0.33, 0.09, 0.0, 0.27], "other_optical_frequencies_cm-1": [163, 186, 203, 213, 227, 281, 325, 342, 354, 378, 407, 425], "highest_polar_longitudinal_frequency_cm-1": 393}, "ground_state": {"method": "r²SCAN", "program": "dft", "energy_above_hull_meV_per_atom": 0, "magnetic_order": "none"}, "notes_on_the_results": {"notes": ["The k-mesh may be coarse for the vibrations. It wasn't refined further, since a small error in their forces would change the static permittivity by under 4%.", "The least direct gap is only 0.83 eV in r²SCAN, whose gaps are usually too narrow, so the electronic permittivity and the figures that grow with it may be too large. In our tests r²SCAN's ε∞ was 7% above measurement in GaAs, but 29% in Cu₂O, whose band edge has d states.", "Of the 0.91 that the ions add to the mean permittivity, 0.33 comes from the vibration at 301 cm⁻¹ (kinetic energy 96% S), 0.27 from that at 389 cm⁻¹ (74% S and 26% Rh) and 0.16 from that at 294 cm⁻¹ (99% S). The polar vibrations' mean frequency, weighted by what each adds and taken over inverse squares, is 304 cm⁻¹.", "The lowest optical vibration's kinetic energy is 92% Rh, and the highest one's 100% S.", "The structure's symmetry forbids piezoelectricity.", "The remaining notes are on the crystal's structure and ground state.", "At its size, the gap in r²SCAN is typically 20 to 40% too narrow, by our tests, and can be under half the real one."], "on_the_method": {"known_error": "In our tests against measurements, in r²SCAN, electronic permittivities over 5, in transition metals' compounds, were typically 16% too high (12 crystals), and static ones from 20 to 40 were 16% off (20, mostly measured at room temperature)."}}, "run_times": {"this_property": ["r²SCAN DFPT Γ-point phonons, permittivity and Born charges with their ground state (10 atoms, 162 k-points, further k-points of its own for the field's response): 61 s on 16 vCPUs (Intel Xeon)."]}}